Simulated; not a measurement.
{"formula": "SrCu2O2", "space_group": "I4_1/amd", "property": "the band gap in LAK, TASK, mTASK or HLE17, semilocal stand-ins for a hybrid", "method": {"name": "a meta-GGA made for gaps, starting from the crystal as relaxed in r²SCAN", "program": "VASP 6.6.1", "settings": {"functional": "TASK"}, "run_in": "TASK", "in_general": "Each meta-GGA is self-consistent on the ground state's structure and magnetic order, without spin–orbit coupling. Against measured gaps, our mean signed errors for s–p semiconductors and for insulators over 4.5 eV were: TASK +0.1 and −0.5 eV, mTASK +0.4 and +0.5, LAK −0.2 and −2.4, HLE17 −0.3 and −1.7, and r²SCAN −0.6 and −2.5. All were low for oxides with empty d shells, and TASK averaged −0.7 in oxides and fluorides. VASP gives the levels, and our own scripts find the band edges. Any check in GPAW calls Libxc through a wrapper of our own for LAK and HLE17, and makes some of its PAW files afresh."}, "structure": {"origin_choice": 2, "cell": {"a": 5.459, "c": 9.795}, "sites": [["Sr", "4a", 0, 0.75, 0.125], ["Cu", "8d", 0, 0, 0.5], ["O", "8e", 0, 0.25, 0.1251]], "relaxed_in": "r²SCAN", "starting_structure": "a calculated one from the Materials Project"}, "values": {"band_gap_in_TASK_in_eV": 2.37, "excess_of_the_least_direct_gap_over_the_band_gap_in_TASK_in_eV": 0}, "notes_on_the_results": {"notes": ["Band gap in TASK, by VASP, on the structure that r²SCAN gave: 2.37 eV, direct, at Γ.", "Band gap in r²SCAN itself, by our DFT code in the ground state: 2.12 eV, direct, at Γ."]}, "run_times": {"this_calculation": ["VASP, TASK ground state and band-edge search (10 atoms, 75 k-points): 2.7 min on 16 vCPUs (AMD EPYC)."]}}